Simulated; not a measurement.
{"reaction": "[Hg(NH₃)₅]²⁺ + NH₃ ⇌ [Hg(NH₃)₆]²⁺", "what": "Binding of NH₃, to give Hg(II) with 6 × ammonia, at a net charge of +2", "ligand": {"name": "ammonia", "as_a_neutral_molecule": "NH₃", "SMILES_without_its_movable_protons,_and_with_its_donors_numbered": "[NH3:1]"}, "about": "An equilibrium in water at 25 °C and infinite dilution, of the sort that decides what wet etches, cleans and polishes dissolve and keep in solution. A complex here has one central atom, and is given in its lowest form found, with whatever number of bound waters that has. Ions and ligands are crossed to fill series, so many of these species would really precipitate, polymerise or react further, or form too slowly to be seen, and none of that is considered.", "series": ["Binding of NH₃, to give M(II) with 6 × ammonia, at a net charge of +2", "Binding of L, with a charge of 0, to give Hg(II) with 6 × L, at a net charge of +2", "Binding of NH₃, to give Hg(II) with n × ammonia, at a net charge of +2"], "method": {"solvent": "There are two models of the water, both inside a continuum. The fuller one gives each solute 12 explicit outer waters, beyond any that are bound to its centre. The other has no outer waters. The continuum has no hydrogen bonds, and hydrates small or highly charged ions too weakly, so without outer waters a reaction that neutralises charge is often too favourable by many powers of ten.", "structures": "The learned potential OrbMol-v2, with a cheap continuum and corrections from DFT, searched the number of bound waters, the donors, the protons' places, the shape and the conformation. The lowest forms were then relaxed in B3LYP-D4 by PySCF, in C-PCM water with SMD's radii, with def2-SVP on H to F, def2-TZVP on heavier atoms (less the main groups' f functions), and diffuse functions on N, chalcogens and halogens. They were ranked by their free energy in ωB97M-V, the main method, less 8 kJ/mol for each bound water, which is our estimate of its gain from outer waters. The lowest was given outer waters, as were any close second and any likely form with one or two more bound waters, which may last only among outer ones. The lowest of those was then taken, by that method and the potential's vibrations, or by DFT's own where those were in doubt. It's used in every method. The model with no outer waters uses the form from which that cluster was begun, which needn't be its own lowest. Except under its clusters, a species is described below as it is with no outer waters.", "outer_waters": "The learned potential searched about 250 arrangements of the outer waters on that form, and B3LYP-D4 relaxed the whole of the likeliest cluster in which the solute keeps its protons and ligands. Its vibrations are from one-sided differences of DFT's forces, less the potential's estimate of their anharmonic error. A solute X has the chemical potential of X(H₂O)₁₂, less that of (H₂O)₁₂ at a twelfth of the liquid's concentration. One minimum so stands for the liquid's many arrangements. Bound waters may come off as it relaxes, which leaves more than 12 outer ones, and those further ones are subtracted at water's own chemical potential. The solute's conformation isn't searched again among the waters, so it may keep an inner hydrogen bond that they would really open. A free ligand, or an ion with only water's ligands, usually has the mean of two or three independent searches. Any CCSD(T) value with outer waters is ωB97M-V's, plus what CCSD(T) changes in the reaction without them, in which each proton is for this counted as H₃O⁺ less H₂O. There is none if a species has another form among the waters.", "free_energies": "All methods share the terms for nuclear motion: a rigid rotor with B3LYP-D4's unscaled harmonic vibrations, from differences of its forces, with Grimme's free-rotor entropy for modes under about 100 cm⁻¹. Small imaginary wavenumbers, which waters' nearly free turns often give, count as real. The terms include the spin's multiplicity and the symmetry number, which for a complex and its clusters is that of its donors on the nearest ideal polyhedron, halved if it's chiral and its ligand isn't. A linear complex has the whole molecule's, if that is larger. Other forms, conformers and orbital degeneracy aren't counted. Solutes are at 1 mol/L, and water is the pure liquid.", "energies": "Final energies are single points by PySCF, in the def2-TZVPD basis with density fitting, in SMD's continuum of water at 25 °C, with SMD18's radii for Br and I and at least 2 Å for each metal. Elements past Kr have def2's scalar-relativistic core potentials, and there is no other relativity, no spin–orbit coupling and no counterpoise correction. The second continuum is C-PCM, with 1.2 times the van der Waals radii (1.32 Å for H, and at least 2.4 Å for metals) and no surface tensions. The values in a vacuum are on the same structures. There most ions with two or more negative charges don't bind their last electrons, which only the basis holds in. CCSD(T) is a composite estimate of its basis limit in a vacuum, with ωB97M-V's solvation energy added: Hartree–Fock in quadruple zeta, MP2's correlation extrapolated from triple and quadruple zeta (both by PySCF), and Psi4's DLPNO-CCSD(T) less its local MP2 in triple zeta, with its normal cut-offs, but for a tight one on pairs and looser ones on triples. The bases are jun-cc-pV(n+d)Z for H, B to F and Al to Cl, cc-pwCVnZ for the d block, and aug-cc-pwCVnZ less its highest diffuse shell for the heavier p block, with core potentials from Cu on. The d block's outer cores and the heavier p block's d shells are correlated, and other cores are frozen. On 14 small reactions of ours, the local approximation was 0.014 eV (0.6% of their mean size) from canonical CCSD(T) on average, and at most 0.04 eV (3%), and bound every complex a little too weakly.", "water": "With outer waters, a water molecule's chemical potential is the step from (H₂O)₁₂ to (H₂O)₁₃, by the means of about 16 searches of each. Without them, it's that of one molecule in the continuum, at 55.34 mol/L.", "properties": "Charges, spins and Wiberg's bond orders are of ωB97M-V's orbitals in SMD, in intrinsic atomic orbitals that are built on the free atoms' Hartree–Fock orbitals. The frontier levels are that calculation's too, where the lowest empty one is often a diffuse state, and the dipole is about the centre of mass.", "tests": "Of 464 species that were searched again with twice the starts, 13 came out over 14 kJ/mol lower with outer waters, which is 2.5 powers of ten in a constant, and 13 as much higher. The largest fall was 25 kJ/mol. Of 925 searches of outer waters on ions that had several, 1 ended over 25 kJ/mol above their middle one, or the lower of two. Such a stray is left out, but wouldn't be noticed in a complex with a ligand, which nearly always has only one. In 189 reactions with no outer waters, ωB97M-V/def2-QZVPPD was 2.9 kJ/mol from the main method on average (4.2% of their free energies' mean size). In 189 reactions with no outer waters, ωB97M-V by Psi4 was 0.9 kJ/mol from the main method on average (1.3% of their free energies' mean size).", "runs": "The runs below include those on rival forms, whose warnings needn't apply to the forms that are used."}, "results": [{"model": "with 12 outer waters", "equation": "[Hg(NH₃)₅]²⁺ + NH₃ ⇌ [Hg(NH₃)₆]²⁺", "known_error": "Against 553 binding constants that were measured, or follow from measured constants, ωB97M-V's values with 12 outer waters were 2.5 powers of ten off on average (50% of their mean size), with a mean error of +1.8. The other methods' average misses were: PBE0-D3(BJ) 3.3, r²SCAN-D4 2.9, CCSD(T) 2.5 (on 131). Between like-charged cases that differ only in the ion or the ligand, the 2741 changes were off by 67% of their measured mean size, and 92% of the 1754 of a power of ten or more had the right sign. Within one oxidation state, the 2708 changes were off by 67% of their measured mean size, and 92% of the 1736 of a power of ten or more had the right sign. The check of ωB97M-V, whose marks were 2 powers of ten, 50% and 85%, was missed. For the 270 with a ligand that we class, like this one, as binding by one donor, the mean error was +0.3, with a standard deviation of 1.9. For the 78 with this case's charges, the mean error was +2.4, with a standard deviation of 1.8. For the 16 with this ion, the mean error was +0.4, with a standard deviation of 3.3. For the 23 with this ligand, the mean error was +1.3, with a standard deviation of 1.1.", "scatter": "Independent searches of one solute's outer waters scatter by about 6 kJ/mol, which here is a standard deviation of about 1.5 in the value.", "log₁₀ K of binding": {"ωB97M-V": -2.0, "PBE0-D3(BJ)": -3.0, "r²SCAN-D4": -1.9, "CCSD(T)": -3.3}, "agreement": "The 4 methods agree in sign, and span 1.4, or 70% of ωB97M-V's value. They share the structures and the model of the water, whose errors aren't in that spread."}, {"model": "with no outer waters", "equation": "[Hg(NH₃)₅]²⁺ + NH₃ ⇌ [Hg(NH₃)₆]²⁺", "known_error": "Against 553 binding constants that were measured, or follow from measured constants, ωB97M-V's values with no outer waters were 9.3 powers of ten off on average (185% of their mean size), with a mean error of +9.3. The other methods' average misses were: PBE0-D3(BJ) 10.0, r²SCAN-D4 10.1, LC-ωPBE-D3(BJ) 10.4, CCSD(T) 9.1 (on 188). Between like-charged cases that differ only in the ion or the ligand, the 2741 changes were off by 121% of their measured mean size, and 93% of the 1754 of a power of ten or more had the right sign. Within one oxidation state, the 2708 changes were off by 120% of their measured mean size, and 93% of the 1736 of a power of ten or more had the right sign. The check of ωB97M-V, whose marks were 2 powers of ten, 50% and 85%, was missed. For the 270 with a ligand that we class, like this one, as binding by one donor, the mean error was +6.9, with a standard deviation of 5.1. For the 78 with this case's charges, the mean error was +4.3, with a standard deviation of 3.5. For the 16 with this ion, the mean error was +5.6, with a standard deviation of 5.1. For the 23 with this ligand, the mean error was +3.0, with a standard deviation of 1.5.", "log₁₀ K of binding": {"ωB97M-V": -2.3, "PBE0-D3(BJ)": -2.2, "r²SCAN-D4": -1.8, "LC-ωPBE-D3(BJ)": -2.9, "CCSD(T)": -3.5}, "agreement": "The 5 methods agree in sign, and span 1.7, or 74% of ωB97M-V's value. They share the structures and the model of the water, whose errors aren't in that spread.", "in_another_continuum": {"ωB97M-V in C-PCM": -1.9}}], "free_energy's_parts_kJ_per_mol": {"ωB97M-V energy in a vacuum": -66.3, "ωB97M-V SMD solvation": 48.3, "B3LYP-D4 nuclear motion, with spin and symmetry": 31.0, "total with no outer waters": 13.0, "ωB97M-V change to the model with outer waters": -1.4, "total with 12 outer waters": 11.6}, "species": [{"species": "[Hg(NH₃)₅]²⁺", "spin": "singlet", "coordination_number": 5, "shape": "trigonal bipyramidal", "bonds_to_the_centre": [{"donor": "NH₃", "B3LYP-D4_lengths_Å": [2.352, 2.353, 2.354, 2.463, 2.47], "ωB97M-V_bond_orders": [0.18, 0.18, 0.18, 0.15, 0.14]}], "ωB97M-V_charges_e": {"Hg": 1.41, "NH₃, on average": 0.12}, "most_positive_proton": {"on": "N", "ωB97M-V_charge_e": 0.338, "B3LYP-D4_bond_length_Å": 1.023}, "ωB97M-V_levels_eV": {"highest filled": -9.515, "lowest empty": 0.325}, "ωB97M-V_dipole_D": 0.04, "ωB97M-V_SMD_solvation_energy_kJ_per_mol": -763.7, "CCSD_T1_diagnostic": 0.0109, "B3LYP-D4_zero_point_energy_kJ_per_mol": 488.6, "B3LYP-D4_symmetric_stretch_of_the_bonds_to_the_centre_cm⁻¹": 330, "symmetry_number": 6, "searched": {"relaxations by the learned potential": 440, "constitutions ranked by DFT": 4, "forms that DFT began to relax": 9}, "its_clusters_with_outer_waters": [{"hydrogen_bonds_given_to_the_outer_waters": 7, "hydrogen_bonds_taken_from_them": 0, "ωB97M-V_charge_on_them_e": 0.22, "B3LYP-D4_bonds_to_the_centre_Å": {"NH₃": [2.294, 2.352, 2.371, 2.465, 2.494]}, "ωB97M-V_chemical_potential_less_that_with_no_outer_waters_kJ_per_mol": 13.4}]}, {"species": "NH₃", "spin": "singlet", "most_positive_proton": {"on": "N", "ωB97M-V_charge_e": 0.304, "B3LYP-D4_bond_length_Å": 1.023}, "ωB97M-V_most_negative_donor's_charge_e": -0.91, "ωB97M-V_levels_eV": {"highest filled": -10.225, "lowest empty": 1.528}, "ωB97M-V_dipole_D": 2.06, "ωB97M-V_SMD_solvation_energy_kJ_per_mol": -13.8, "CCSD_T1_diagnostic": 0.0081, "B3LYP-D4_zero_point_energy_kJ_per_mol": 88.7, "symmetry_number": 3, "searched": {"relaxations by the learned potential": 88, "constitutions ranked by DFT": 1, "forms that DFT began to relax": 1}, "its_clusters_with_outer_waters": [{"hydrogen_bonds_given_to_the_outer_waters": 0, "hydrogen_bonds_taken_from_them": 1, "ωB97M-V_charge_on_them_e": -0.11, "ωB97M-V_chemical_potential_less_that_with_no_outer_waters_kJ_per_mol": 13.4}, {"hydrogen_bonds_given_to_the_outer_waters": 0, "hydrogen_bonds_taken_from_them": 1, "ωB97M-V_charge_on_them_e": -0.12, "ωB97M-V_chemical_potential_less_that_with_no_outer_waters_kJ_per_mol": 7.4}, {"hydrogen_bonds_given_to_the_outer_waters": 1, "hydrogen_bonds_taken_from_them": 1, "ωB97M-V_charge_on_them_e": -0.1, "ωB97M-V_chemical_potential_less_that_with_no_outer_waters_kJ_per_mol": 12.0}]}, {"species": "[Hg(NH₃)₆]²⁺", "spin": "singlet", "coordination_number": 6, "shape": "octahedral", "bonds_to_the_centre": [{"donor": "NH₃", "B3LYP-D4_lengths_Å": [2.472, 2.472, 2.472, 2.472, 2.475, 2.476], "ωB97M-V_bond_orders": [0.14, 0.14, 0.14, 0.14, 0.14, 0.14]}], "ωB97M-V_charges_e": {"Hg": 1.42, "NH₃, on average": 0.1}, "most_positive_proton": {"on": "N", "ωB97M-V_charge_e": 0.326, "B3LYP-D4_bond_length_Å": 1.022}, "ωB97M-V_levels_eV": {"highest filled": -9.411, "lowest empty": 0.461}, "ωB97M-V_dipole_D": 0.01, "ωB97M-V_SMD_solvation_energy_kJ_per_mol": -729.2, "CCSD_T1_diagnostic": 0.0104, "B3LYP-D4_zero_point_energy_kJ_per_mol": 579.0, "B3LYP-D4_symmetric_stretch_of_the_bonds_to_the_centre_cm⁻¹": 305, "symmetry_number": 24, "searched": {"relaxations by the learned potential": 528, "constitutions ranked by DFT": 2, "forms that DFT began to relax": 6}, "B3LYP-D4_harmonic_wavenumbers_cm⁻¹": "44i 25i 12i 31 44 51 52 54 59 60 60 77 83 84 88 125 126 231 233 233 305 407 409 411 430 431 434 453 454 456 471 474 474 1104 1105 1106 1107 1107 1108 1581 1582 1583 1583 1583 1584 1584 1584 1584 1584 1585 1587 3459 3459 3460 3460 3460 3461 3584 3585 3585 3585 3585 3585 3585 3586 3586 3586 3586 3586", "B3LYP-D4_atoms_Å": "Hg 0.000 0.000 0.000; N 1.193 -1.959 0.932; H 1.598 -2.534 0.191; H 0.571 -2.559 1.478; H 1.958 -1.673 1.547; N -1.151 1.940 -1.019; H -0.749 2.825 -0.703; H -2.145 1.953 -0.778; H -1.085 1.921 -2.038; N 0.897 1.482 1.764; H 1.592 2.133 1.392; H 0.155 2.040 2.191; H 1.347 0.949 2.511; N 1.993 0.441 -1.395; H 2.124 -0.287 -2.100; H 1.922 1.334 -1.888; H 2.843 0.472 -0.828; N -0.996 -1.425 -1.758; H -0.864 -2.418 -1.559; H -0.579 -1.238 -2.672; H -2.002 -1.261 -1.843; N -1.927 -0.484 1.471; H -1.632 -0.600 2.442; H -2.614 0.271 1.449; H -2.408 -1.343 1.193", "its_clusters_with_outer_waters": [{"hydrogen_bonds_given_to_the_outer_waters": 5, "hydrogen_bonds_taken_from_them": 0, "ωB97M-V_charge_on_them_e": 0.16, "B3LYP-D4_bonds_to_the_centre_Å": {"NH₃": [2.449, 2.452, 2.469, 2.47, 2.478, 2.513]}, "ωB97M-V_chemical_potential_less_that_with_no_outer_waters_kJ_per_mol": 22.9}], "the_first_cluster's_B3LYP-D4_atoms_Å": "Hg 0.000 0.000 0.000; N 2.055 -1.276 -0.493; H 2.695 -0.718 -1.069; H 1.848 -2.139 -0.999; H 2.550 -1.535 0.363; N -2.124 1.159 0.540; H -1.983 2.155 0.714; H -2.589 0.763 1.358; H -2.758 1.071 -0.259; N 1.193 1.192 1.804; H 2.072 1.548 1.412; H 0.654 1.989 2.147; H 1.418 0.603 2.608; N 0.650 1.883 -1.424; H 0.345 1.778 -2.391; H 0.244 2.748 -1.060; H 1.664 1.988 -1.432; N -1.151 -1.159 -1.828; H -1.226 -2.167 -1.682; H -0.664 -0.996 -2.714; H -2.096 -0.778 -1.923; N -0.685 -1.795 1.620; H 0.062 -2.475 1.772; H -0.930 -1.403 2.532; H -1.501 -2.309 1.282; O -0.899 4.311 -3.173; H -1.406 5.059 -3.524; H -0.900 4.421 -2.185; O -3.139 2.147 -6.397; H -3.811 2.847 -6.388; H -2.548 2.387 -7.128; O 2.528 1.514 -4.286; H 2.234 2.450 -4.177; H 1.696 0.988 -4.350; O -3.619 0.942 -2.191; H -2.968 1.254 -2.873; H -4.261 0.404 -2.678; O -4.776 3.258 -1.288; H -5.674 3.046 -0.993; H -4.396 2.400 -1.605; O 3.743 1.990 0.291; H 4.153 2.860 0.179; H 3.803 1.563 -0.597; O -3.257 4.487 0.603; H -3.322 3.981 1.427; H -3.833 4.004 -0.044; O -1.812 1.852 -4.001; H -1.493 2.741 -3.708; H -2.278 2.004 -4.857; O -0.769 4.456 -0.472; H -0.314 5.253 -0.163; H -1.664 4.477 -0.041; O 0.187 0.034 -4.383; H 0.043 -0.386 -5.244; H -0.546 0.695 -4.290; O 3.843 0.634 -2.102; H 4.738 0.412 -2.397; H 3.373 0.977 -2.911; O 1.753 4.154 -3.935; H 0.798 4.251 -3.703; H 1.874 4.693 -4.731"}], "run_times": ["a search by a learned potential (OrbMol-v2, with a cheap continuum), with single points and forces by B3LYP-D4 in C-PCM water in PySCF, 4 runs (21 to 25 atoms): 133 to 257 s each on 16 vCPUs (AMD EPYC, Intel Xeon).", "relaxation of the likeliest forms by B3LYP-D4 in C-PCM water, in PySCF, 3 runs (21 to 25 atoms): 266 to 324 s each on 8 vCPUs (AMD EPYC, Intel Xeon).", "a search by a learned potential (OrbMol-v2, with a cheap continuum), with single points by B3LYP-D4 in C-PCM water in PySCF, 2 runs (3 to 4 atoms): 18 to 19 s each on 8 vCPUs (AMD EPYC, Intel Xeon).", "relaxation of the likeliest forms by B3LYP-D4 in C-PCM water, in PySCF, 2 runs (3 to 4 atoms): 17 to 23 s each on 4 vCPUs (AMD EPYC).", "vibrations by B3LYP-D4 in C-PCM water, in PySCF, 2 runs (3 to 4 atoms): 5 to 7 s each on 4 vCPUs (AMD EPYC).", "def2-TZVPD single points in PySCF, in four functionals in SMD water, and in ωB97M-V also in C-PCM and a vacuum, 5 runs (3 to 25 atoms): 11 to 421 s each on 4 vCPUs (AMD EPYC, Intel Xeon).", "vibrations by B3LYP-D4 in C-PCM water, in PySCF, 2 runs (21 to 25 atoms): 341 to 512 s each on 16 vCPUs (AMD EPYC).", "a search for forms with more bound waters by a learned potential (OrbMol-v2, with a cheap continuum), with single points by B3LYP-D4 in C-PCM water in PySCF (24 atoms): 89 s on 8 vCPUs (AMD EPYC).", "a search of outer waters by a learned potential (OrbMol-v2, with a cheap continuum), 5 runs (40 to 61 atoms): 514 to 1,329 s each on 32 vCPUs (AMD EPYC, Intel Xeon).", "relaxation with outer waters by B3LYP-D4 in C-PCM water, in PySCF, 5 runs (40 to 61 atoms): 252 to 1,582 s each on 16 vCPUs (AMD EPYC, Intel Xeon).", "vibrations with outer waters by B3LYP-D4 in C-PCM water, in PySCF, 8 runs (40 to 61 atoms): 763 to 2,112 s each on 32 vCPUs (AMD EPYC, Intel Xeon).", "def2-TZVPD single points in PySCF, in three functionals in SMD water, 2 runs (57 to 61 atoms): 995 to 1,295 s each on 16 vCPUs (AMD EPYC).", "def2-TZVPD single points in PySCF, in three functionals in SMD water, 3 runs (40 atoms): 663 to 699 s each on 8 vCPUs (AMD EPYC)."]}